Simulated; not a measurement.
{"subject": "Diffusion of one Ru adatom at a close-packed step of Au(100)", "series": ["Adatoms at a close-packed step of Au(100), in which the adatom changes", "Ru adatoms at a close-packed step of metals' fcc (100) faces, in which the substrate's metal changes"], "substrate": "The cell has Au₈₀ and one adatom, in 11.60 × 13.29 Å at 84°, and is 24.1 Å high. It was cut from the fcc crystal (a = 4.101 Å in r²SCAN+rVV10), with close-packed rows along x, and its lowest 40 atoms are held. The slab is the vicinal (9 1 1) face, whose straight steps have no kinks and lie only four or five rows apart. The clean slab was relaxed in each semilocal method, also from one random shake, which found nothing lower by over 0.02 eV. No other reconstruction was tried, whatever the real face does.", "method": {"r²SCAN+rVV10": "Plane-wave PAW in the DFT code, with a cutoff of 450 eV (the middle of a smooth one), 3 × 3 k-points centred on Γ, Gaussian smearing of 0.15 eV extrapolated to zero, and a dipole correction. Spin is collinear, with a free moment. Each site and saddle is converged to 0.03 eV/Å on DFT's own forces, and each saddle's DFT curvature along its path is negative or nearly zero, unless a doubt says otherwise. Forces had an SCF tolerance of 1e-6 eV an atom, which is looser than the default. Each energy had the default, and the program's search for lower electronic states.", "PBEsol": "Converged in the same way at its own lattice constant (-0.4%), with a cutoff of 420 eV. Its points began at r²SCAN+rVV10's, and it had no search of its own for other sites or paths.", "RPBE": "Converged in the same way at its own lattice constant (+2.4%), with a cutoff of 420 eV. r²SCAN+rVV10's points didn't give its barriers, so it had a search of its own, from those paths.", "search": "The learned potential PET-MAD-S v1.6.0 and then PET-OMat-S v1.0.0, corrected to this case's 41 r²SCAN+rVV10 points, proposed the structures. From 19 unlike places it found 4 sites and traced 6 paths between sites, and 1 exchange with one surface atom, of which DFT followed the lowest if it came within about 0.6 eV of the hops. Every energy here is DFT's, but which sites a saddle joins, and the stability of each point in other directions, rest on that corrected potential.", "left_out": "The energies have no zero-point or thermal part, and no spin–orbit coupling. The cell is neutral, and the surface has no defects but those named."}, "known_errors": ["Against 5 measured barriers along steps, r²SCAN+rVV10's median error is 35% (0.27 eV), and against 10 measured Ehrlich–Schwoebel barriers it is 0.15 eV (120% of their mean size), with 0.68 eV the worst. PBEsol's are 39% and 136%, and RPBE's 30% and 98%. Always guessing the median measured value would err by 18% and 0.05 eV (44%), so both miss our marks. It was noticed afterwards that one measured descent probably counts from a trap at the step's brink. Counted so, r²SCAN+rVV10's median error falls to 0.10 eV (85%), which still misses. Real steps have kinks, at which descent can be easier. On flat faces, mostly of metals, r²SCAN+rVV10's barriers have a median error of 26% against 87 measurements, which misses our mark of 20%.", "Against 26 measured adsorption energies of metal atoms, nearly all on metals, r²SCAN+rVV10's median error is 26% (0.53 eV; always guessing the measured median gives 15%), and it binds too strongly in 21. That misses our mark of 10%.", "A harder search from other starts, begun on another potential, was made for 7 random cases of this sort (1 slower one had not ended, and may do worse). It changed none of 27 barriers by over 0.03 eV, and 1 more had a value in only one of the searches. Rearranged structures are only met by chance, and it met one over 0.1 eV below the usual search's lowest in none of those cases.", "In 4 random cases at steps, one more layer with a finer k-mesh and more vacuum changed barriers by a mean of 0.02 eV (4% of their mean size) and at most 0.05 eV, and adsorption energies by a mean of 0.01 eV (1% or less of their mean size) and at most 0.01 eV. It changed one case's Ehrlich–Schwoebel barriers by more, from +0.09 to -0.06 eV by a hop, and from -0.07 to -0.16 by exchange. Wider terraces weren't tried. "], "meanings": "An adsorption energy is from the clean slab and the free atom, and is negative where the atom binds. The terrace's hop runs along the step, between the first and second rows behind the edge's own. A barrier for descending counts from the lowest site at the brink, or from the terrace's if the brink has none. An Ehrlich–Schwoebel barrier is the descent's saddle less that of the terrace's hop. In an exchange the adatom takes the place of an atom of the edge, and pushes it out to the step's foot. Exchange on the terrace and along the foot isn't covered, though on some (100) faces it is the terrace's easier move.", "doubts": ["Some of these results are doubtful; see the notes after them."], "energies_eV": {"barrier for hopping on the terrace": {"PBEsol": 1.307, "RPBE": 1.05}, "barrier for hopping along the step's foot": {"r²SCAN+rVV10": 0.565, "PBEsol": 0.699}, "barrier for descending by a hop": {"r²SCAN+rVV10": 1.318, "PBEsol": 1.597, "RPBE": 1.218}, "Ehrlich–Schwoebel barrier, by a hop": {"r²SCAN+rVV10": 0.291, "PBEsol": 0.297, "RPBE": 0.173}, "barrier for descending by exchange": {"RPBE": 0.08}, "Ehrlich–Schwoebel barrier, by exchange": {"RPBE": -0.965}, "energy at the step's foot, from the terrace": {"r²SCAN+rVV10": -0.261, "PBEsol": -0.238, "RPBE": -0.124}, "adsorption energy at the step's foot": {"r²SCAN+rVV10": -4.166, "PBEsol": -4.758, "RPBE": -3.299}}, "not_found": ["RPBE has no barrier for hopping along the step's foot, as it didn't converge on a saddle at the top of the path.", "r²SCAN+rVV10 has no barrier for descending by exchange, as it didn't converge on a saddle at the top of the path.", "The adsorption energy in the rearranged structure isn't given in r²SCAN+rVV10, as a structure that it uses has a whole endless row of the surface slid along, which only so small a cell allows."], "agreement_between_methods": ["The barrier for hopping along the step's foot spans 0.134 eV among these 2 methods, or 21% of their mean size.", "The adsorption energy at the step's foot spans 1.459 eV among these 3 methods, or 36% of their mean size.", "They agree on the sign of each energy that more than one of them gives."], "rates_per_second": {"about": "At 25, 100, 250 and 400 °C, for crossing one copy of that saddle from the site that its barrier counts from, by transition-state theory with no tunnelling or recrossing. Every method takes r²SCAN+rVV10's prefactors, which treat the adatom alone, on a held slab, as a quantum harmonic oscillator. The prefactors haven't been checked against measurements, and an error of 0.1 eV in a barrier changes a rate 49-fold at 25 °C and 5.6-fold at 400 °C.", "hopping on the terrace": {"prefactor": "4.1e12, 4.1e12, 4.1e12, 4.1e12 (from vibrations of 4.0, 4.1 and 4.2 THz at the site, and 3.8 and 4.5 THz across the saddle)", "r²SCAN+rVV10": "2.2e-5, 6.4e-2, 5.8e2, 9.0e4", "PBEsol": "3.3e-10, 9.1e-6, 1.0e0, 6.7e2", "RPBE": "7.3e-6, 2.7e-2, 3.1e2, 5.6e4", "fastest_over_slowest": "6.6e4, 7.1e3, 5.6e2, 1.4e2"}, "hopping along the step's foot": {"prefactor": "4.5e12, 4.4e12, 4.4e12, 4.4e12 (from vibrations of 3.9, 3.9 and 4.4 THz at the site, and 3.2 and 4.7 THz across the saddle)", "r²SCAN+rVV10": "1.3e3, 1.0e5, 1.6e7, 2.6e8", "PBEsol": "6.8e0, 1.6e3, 8.2e5, 2.6e7", "fastest_over_slowest": "1.8e2, 65, 20, 10"}, "descending by a hop": {"prefactor": "4.9e12, 4.8e12, 4.8e12, 4.8e12 (from vibrations of 3.9, 4.4 and 4.4 THz at the site, and 3.7 and 4.4 THz across the saddle)", "r²SCAN+rVV10": "2.6e-10, 7.6e-6, 9.6e-1, 6.5e2", "PBEsol": "4.9e-15, 1.3e-9, 2.0e-3, 5.3e0", "RPBE": "1.3e-8, 1.7e-4, 8.8e0, 3.6e3", "fastest_over_slowest": "2.5e6, 1.3e5, 4.5e3, 6.9e2"}, "descending by exchange": {"prefactor": "4.1e12, 4.1e12, 4.1e12, 4.1e12 (assumed to be that for hopping on the terrace, so these rates may be tenfold off or more)", "note": "The barrier is under 3 kT from 100 °C in RPBE. The motion is then no longer by separate hops, and the rate is only a scale.", "RPBE": "1.8e11, 3.4e11, 6.9e11, 1.0e12"}}, "sites_and_saddles_in_r²SCAN+rVV10": {"terrace site": {"nearest_neighbours_A": "4 Au at 2.63", "distance_beyond_the_edge's_row_A": -4.25, "height_over_the_edge's_row_A": 1.63, "most_displaced_atom_of_the_slab": "Au, by 0.18 Å", "adatom's_Bader_charge_e": 0.45, "adatom's_Hirshfeld_moment_muB": 2.68, "cell's_moment_muB": 2.79, "change_in_the_work_function_eV": -0.29, "atoms_around_the_adatom_A": "Ru 0.00 0.00 0.00; Au 1.58 1.71 -1.23; Au -1.58 1.71 -1.22; Au -1.56 -1.31 -1.67; Au 1.57 -1.31 -1.66; Au 0.00 0.51 -3.42"}, "saddle on the terrace": {"nearest_neighbours_A": "2 Au at 2.55", "distance_beyond_the_edge's_row_A": -4.23, "height_over_the_edge's_row_A": 2.02, "most_displaced_atom_of_the_slab": "Au, by 0.27 Å", "adatom's_Bader_charge_e": 0.45, "adatom's_Hirshfeld_moment_muB": 2.94, "cell's_moment_muB": 3.05, "change_in_the_work_function_eV": -0.44, "adatom's_rough_share_of_the_motion_along_the_path": 0.9, "atoms_around_the_adatom_A": "Ru 0.00 0.00 0.00; Au 0.00 1.92 -1.69; Au 0.00 -1.39 -2.14; Au 2.88 1.62 -1.61; Au -2.88 1.64 -1.62; Au -2.87 -1.15 -2.02; Au 2.88 -1.18 -2.03; Au -1.42 0.56 -3.85; Au 1.43 0.56 -3.85"}, "site at the brink": {"energy_over_the_terrace_site_eV": -0.005, "nearest_neighbours_A": "1 Au at 2.61, 3 Au at 2.62", "distance_beyond_the_edge's_row_A": -1.36, "height_over_the_edge's_row_A": 1.4, "most_displaced_atom_of_the_slab": "Au, by 0.26 Å", "adatom's_Bader_charge_e": 0.43, "adatom's_Hirshfeld_moment_muB": 2.52, "cell's_moment_muB": 2.61, "change_in_the_work_function_eV": -0.22, "atoms_around_the_adatom_A": "Ru 0.00 0.00 0.00; Au -1.60 -1.46 -1.46; Au 1.63 -1.44 -1.45; Au 1.61 1.75 -1.11; Au -1.59 1.77 -1.11; Au 0.01 0.47 -3.11"}, "saddle of the descent by a hop": {"energy_over_the_terrace_site_eV": 1.313, "nearest_neighbours_A": "2 Au at 2.56", "distance_beyond_the_edge's_row_A": 0.54, "height_over_the_edge's_row_A": 1.91, "most_displaced_atom_of_the_slab": "Au, by 0.20 Å", "adatom's_Bader_charge_e": 0.42, "adatom's_Hirshfeld_moment_muB": 2.99, "cell's_moment_muB": 3.13, "change_in_the_work_function_eV": -0.55, "adatom's_rough_share_of_the_motion_along_the_path": 0.95, "atoms_around_the_adatom_A": "Ru 0.00 0.00 0.00; Au 1.64 -0.27 -1.94; Au -1.64 -0.28 -1.94; Au 0.00 1.67 -3.36; Au 1.45 -3.10 -2.28; Au -1.44 -3.11 -2.29"}, "site at the step's foot": {"energy_over_the_terrace_site_eV": -0.261, "nearest_neighbours_A": "2 Au at 2.65, 2 Au at 2.70, 1 Au at 2.81", "distance_beyond_the_edge's_row_A": 2.93, "height_over_the_edge's_row_A": -0.25, "most_displaced_atom_of_the_slab": "Au, by 0.26 Å", "adatom's_Bader_charge_e": 0.46, "adatom's_Hirshfeld_moment_muB": 2.52, "cell's_moment_muB": 2.6, "change_in_the_work_function_eV": -0.16, "atoms_around_the_adatom_A": "Ru 0.00 0.00 0.00; Au 1.59 -1.06 -1.83; Au -1.60 -1.06 -1.83; Au 1.51 1.85 -1.26; Au -1.52 1.84 -1.25; Au 0.00 -2.80 -0.15; Au 0.00 0.62 -3.58; Au 2.93 -2.95 -0.18; Au -2.94 -2.95 -0.18"}, "saddle along the step's foot": {"energy_over_the_terrace_site_eV": 0.304, "nearest_neighbours_A": "1 Au at 2.57, 2 Au at 2.77, 1 Au at 2.78", "distance_beyond_the_edge's_row_A": 2.45, "height_over_the_edge's_row_A": 0.26, "most_displaced_atom_of_the_slab": "Au, by 0.46 Å", "adatom's_Bader_charge_e": 0.49, "adatom's_Hirshfeld_moment_muB": 2.76, "cell's_moment_muB": 2.77, "change_in_the_work_function_eV": -0.24, "adatom's_rough_share_of_the_motion_along_the_path": 0.7, "atoms_around_the_adatom_A": "Ru 0.00 0.00 0.00; Au 0.00 -0.56 -2.51; Au 1.47 -2.28 -0.56; Au -1.46 -2.29 -0.56; Au 0.00 2.28 -1.60; Au -2.92 -0.37 -2.03; Au 2.92 -0.37 -2.03; Au -2.88 2.40 -1.74; Au 2.88 2.40 -1.74"}, "rearranged structure": {"energy_over_the_terrace_site_eV": -0.74, "nearest_neighbours_A": "1 Au at 2.68, 3 Au at 2.69, 2 Au at 2.71, 1 Au at 2.88, 1 Au at 2.90", "distance_beyond_the_edge's_row_A": 3.17, "height_over_the_edge's_row_A": -1.61, "most_displaced_atom_of_the_slab": "Au, by 1.89 Å, with its neighbours 1 Au at 2.67, 1 Ru at 2.69, 1 Au at 2.72, 1 Au at 2.75, 1 Au at 2.83, 1 Au at 2.86, 1 Au at 2.92 Å", "adatom's_Bader_charge_e": 0.52, "adatom's_Hirshfeld_moment_muB": 2.13, "cell's_moment_muB": 2.43, "change_in_the_work_function_eV": 0.04, "atoms_around_the_adatom_A": "Ru 0.00 0.00 0.00; Au -1.39 -2.29 0.13; Au 1.41 2.13 0.84; Au -1.43 2.12 0.83; Au 1.42 -2.29 0.04; Au 1.46 0.18 -2.27; Au -1.48 0.18 -2.27; Au 2.87 -0.04 0.29; Au -2.89 -0.06 0.29; Au 1.45 3.01 -1.88; Au -1.46 3.01 -1.88; Au -1.46 -2.62 -2.78; Au 1.44 -2.64 -2.81"}}, "clean_surface": {"work_function_eV": {"r²SCAN+rVV10": 5.13, "PBEsol": 5.18, "RPBE": 4.89}}, "free_atom": {"moment_muB": {"r²SCAN+rVV10": 4.0, "PBEsol": 4.0, "RPBE": 4.0}}, "notes_on_the_results": {"doubts": ["The search met a structure in which the atom has gone beneath the surface, or displaced or reacted with its atoms, and which is 0.48 eV lower in r²SCAN+rVV10 and 0.90 eV lower in RPBE. So any barriers are those of a metastable adatom, and the barrier to that structure, which wasn't calculated, may be lower.", "At the rearranged structure an atom far from the adatom has moved by 1.5 Å, so its energy probably depends on the cell's size."]}, "run_times": ["r²SCAN+rVV10 relaxation of a bulk metal in the DFT code (1 atoms): 8 s on 8 vCPUs (AMD EPYC).", "r²SCAN+rVV10 relaxation of a clean slab (80 atoms): 1,035 s on 16 vCPUs (AMD EPYC 9755).", "search for sites and paths on the learned potential PET-MAD-S v1.6.0 (81 atoms): 1,079 s on 8 vCPUs (AMD EPYC).", "r²SCAN+rVV10 single points that steer the search in the DFT code, 8 runs (81 atoms): 20 to 32 s each on one H100.", "search for sites and paths on the learned potential PET-OMat-S v1.0.0, corrected to the DFT points so far, 9 runs (81 atoms): 106 to 424 s each on 8 vCPUs (AMD EPYC, Intel Xeon).", "r²SCAN+rVV10 points that settle a minimum, and its search for lower states, in the DFT code, 4 runs (81 atoms): 37 to 67 s each on one H100.", "r²SCAN+rVV10 points that settle a saddle, and its search for lower states, in the DFT code, 5 runs (81 atoms): 49 to 95 s each on one H100.", "r²SCAN+rVV10 single point of a clean slab, with the search for lower states, in the DFT code (80 atoms): 721 s on 16 vCPUs (AMD EPYC).", "r²SCAN+rVV10 states of a free atom in the DFT code (1 atoms): 40 s on 8 vCPUs (AMD EPYC).", "r²SCAN+rVV10 single points for the adatom's vibrations in the DFT code, 6 runs (81 atoms): 50 to 89 s each on one H100.", "PBEsol relaxation of a bulk metal in the DFT code (1 atoms): 7 s on 8 vCPUs (AMD EPYC).", "PBEsol relaxation of a clean slab, 2 runs (80 atoms): 87 to 817 s each on 16 vCPUs (Intel Xeon 6975P-C, Intel Xeon Platinum 8488C).", "PBEsol single point of a clean slab, with the search for lower states, in the DFT code (80 atoms): 424 s on 16 vCPUs (Intel Xeon 6975P-C).", "PBEsol states of a free atom in the DFT code (1 atoms): 14 s on 8 vCPUs (AMD EPYC).", "PBEsol points that settle a minimum, and its search for lower states, in the DFT code, 3 runs (81 atoms): 29 to 35 s each on one H100.", "PBEsol points that settle a saddle, and its search for lower states, in the DFT code, 3 runs (81 atoms): 42 to 50 s each on one H100.", "RPBE relaxation of a bulk metal in the DFT code (1 atoms): 7 s on 8 vCPUs (AMD EPYC).", "RPBE relaxation of a clean slab, 2 runs (80 atoms): 122 to 603 s each on 16 vCPUs (AMD EPYC 9755).", "RPBE single point of a clean slab, with the search for lower states, in the DFT code (80 atoms): 672 s on 16 vCPUs (AMD EPYC 9755).", "RPBE states of a free atom in the DFT code (1 atoms): 16 s on 8 vCPUs (AMD EPYC).", "RPBE points that settle a minimum, and its search for lower states, in the DFT code, 4 runs (81 atoms): 30 to 46 s each on one H100.", "RPBE points that settle a saddle, and its search for lower states, in the DFT code, 8 runs (81 atoms): 38 to 78 s each on one H100.", "RPBE single points that steer the search in the DFT code, 5 runs (81 atoms): 15 to 29 s each on one H100."]}